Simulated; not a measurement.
{"formula": "Sc4CoAl3", "space_group": "P4/mmm", "property": "magnetic moments under pressure", "method": {"name": "r²SCAN, from cells of slightly less and more volume with the shape and atoms relaxed, at 0 K", "program": "dft", "known_error": "In our tests of r²SCAN on three strongly magnetic metals, the net moment's fall with pressure was within 12% of the measured one in two of them, but three times too small in YFe₂, and in 29 crystals whose d ln m/d ln V was 1 or more, another meta-GGA found no magnetic order in half, and typically differed by a factor of two in the rest."}, "notes": ["The remaining notes are on the crystal's structure and ground state.", "r²SCAN can give a metal moments that are too large, or that the real one lacks, and can choose the wrong order."], "caution": "The crystal's structure or ground state is in some doubt; see the notes after the results.", "values": {"log_moment_slope_with_log_volume": 1.11, "hydrostatic_bulk_modulus_GPa": 84.1}, "structure": {"cell": {"a": 3.28, "c": 13.658}, "sites": [["Sc", "2g", 0, 0, 0.1091], ["Sc", "2g", 0, 0, 0.3692], ["Co", "1c", 0.5, 0.5, 0], ["Al", "1d", 0.5, 0.5, 0.5], ["Al", "2h", 0.5, 0.5, 0.2392]], "relaxed_in": "r²SCAN", "starting_structure": "a calculated one from the Alexandria database"}, "ground_state": {"method": "r²SCAN", "program": "dft", "energy_above_hull_meV_per_atom": 0, "magnetic_order": "ferromagnetic", "kind_of_order_is_decided_in_this_method": false}, "notes_on_the_results": {"notes": ["With 2% less and more volume (steps of 0.02 in ln V), and the shape and atoms relaxed, in the same magnetic order, the pressure changes by +1.75 and −1.61 GPa, which is a bulk modulus of 84.1 GPa. Each 1% of volume changes a by 0.26% and c by 0.48%.", "The integral of the spin density's size, which is 0.29 μB per atom, changes by −2.33% when squeezed and by +2.13% when stretched, so d ln m/d ln V is 1.11. The net moment changes by −0.018 and +0.021 μB per formula unit.", "The remaining notes are on the crystal's structure and ground state.", "The magnetic order is undecided, since the lowest states are too close to rank with confidence."]}, "run_times": {"this_property": ["r²SCAN relaxation in a fixed cell, 7 runs (8 atoms, 676 k-points, spin-polarised): from 13 s (1 step) to 27 s (4 steps) on 16 vCPUs (AMD EPYC), summing to 2.1 min."]}}